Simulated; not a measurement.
{"formula": "Mg3Ni2PtIn3", "space_group": "P-62m", "property": "Bader charges", "method": {"name": "r²SCAN, with Bader's analysis of the density", "program": "our DFT code", "known_error": "In our tests on over 100 crystals, our DFT code's and VASP's mean charges of an element differed by 0.01 e in the median, and by about 0.3 e at most, in perchlorates, where our DFT code's match a calculation with all the electrons."}, "notes": ["A Bader charge is not an oxidation state: in a salt it's usually smaller, and in an alloy it also counts how the atoms share the space.", "Our own script averages the atoms' charges, and gives any maximum of the density on a bond between two like atoms of a non-metal or metalloid to those atoms.", "Electrons between the atoms, as in an electride, count as an atom's unless the density has a maximum there.", "The values leave out spin–orbit coupling."], "structure": {"cell": {"a": 7.503, "c": 3.188}, "sites": [["Mg", "3f", 0.2792, 0, 0], ["Ni", "2c", "1/3", "2/3", 0], ["Pt", "1b", 0, 0, 0.5], ["In", "3g", 0.613, 0, 0.5]], "relaxed_in": "r²SCAN", "starting_structure": "a calculated one from the Alexandria database"}, "values": {"mean_charges_e": {"Mg": 1.57, "Ni": -0.86, "Pt": -2.33, "In": -0.22}, "mean_basin_volumes_Å3": {"Mg": 5.8, "Ni": 19.2, "Pt": 30.1, "In": 23.1}}, "ground_state": {"method": "r²SCAN", "program": "our DFT code", "energy_above_hull_meV_per_atom": 101, "magnetic_order": "none"}, "run_times": {"this_property": ["Our DFT code, r²SCAN single point with Bader charges (9 atoms, 784 k-points): 29 s on 4 vCPUs (AMD EPYC)."]}}